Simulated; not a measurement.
{"material": "monolayer phosphorene on Rh(100)", "family": "contacts to monolayer semiconductors", "design": {"channel": "phosphorene", "contact": "Rh", "face": "(100)"}, "system": "monolayer phosphorene on Rh(100)", "channel": "phosphorene", "contact": "Rh", "contact_structure": "fcc", "contact_face": "(100)", "method": "One unstrained sheet on a slab of the contact, relaxed in r²SCAN+rVV10 by our DFT code, with 0.1 eV of Gaussian smearing, from a structure that the learned potential PET-MAD had chosen and relaxed. The free sheet's HSE06 band edges, with spin–orbit shifts from r²SCAN in VASP, are placed by the electrostatic potential at the sheet's innermost atoms. The values are the cells' weighted mean.", "check_against_measurements": {"summary": "Against published spectra of 18 monolayers on clean conductors (such as those of Bruix et al.), hole barriers were 0.20 eV off (root mean square, and 0.64 at worst), and the change from one channel to another 0.13 eV off, while three monolayer transistors' electron barriers (Xing et al. and Liu et al.) were 0.16 to 0.63 eV under the calculated ones. The change from one contact to another is much less sure: in those spectra it was 0.23 eV off, no better than predicting no change (0.20), and in devices, mostly of thicker flakes that were calculated as one sheet, it was 0.34 eV off against 0.42, a gain that rests on one laboratory's series, with only 5 of 14 large calculated changes measured at half their size or more. One more measured contact gave no result, as its relaxation didn't settle. A later comparison, with one spectrum each of MoSSe, WSSe, PtTe₂, phosphorene, arsenene and PbI₂ (such as that of Sakano et al.), was worse: their hole barriers were 0.38 eV off (0.73 for phosphorene), and a change of channel 0.41 eV, against 0.73 for predicting none. Beyond those, only the dichalcogenides of Mo and W, PtSe₂, InSe and GaSe were compared. The other properties, the metallic compounds and most of the other contacts weren't.", "properties": {"electron barrier": {"bar": "missed, with an error of 0.23 eV in a change of contact in spectra, against 0.20 for predicting no change, though it met the bar in devices and, over all the spectra, for a change of channel", "least_change_taken_as_resolved": "0.45 eV"}, "hole barrier": {"bar": "missed, with an error of 0.23 eV in a change of contact in spectra, against 0.20 for predicting no change, though it met the bar in devices and, over all the spectra, for a change of channel", "least_change_taken_as_resolved": "0.45 eV"}}, "failed": {"a barrier's change between two contacts, against spectra": "an error in a change of 0.23 eV, against a bar of 0.40 and 0.20 for predicting no change, though it beat that against devices"}}, "limits": "This is an ideal, clean and static contact to an undoped sheet, unlike a metal that is evaporated straight onto one. The free sheet's edges are moved rigidly, which leaves out the contact's screening of the gap and the mixing of their states. Barriers read from transistors can be far lower. Only pure Fe, Co and Ni have spin, and no charge density wave is looked for, though a contact's free top layer can relax into one. The sheet can shift one thin slab's work function by up to about 0.3 eV.", "caution": "Some of these results are doubtful; see the notes after them.", "definitions": "The electron barrier is the sheet's conduction edge less the Fermi level, and the hole barrier the Fermi level less its valence edge. The spacing is between the two facing planes of atoms. The work of separation parts the two without letting either relax.", "free_sheet": {"structure": "black phosphorus", "lattice_A": [3.287, 4.587], "ionisation_energy_eV": 5.432, "electron_affinity_eV": 3.915}, "values": {"electron_barrier_eV": 0.221, "hole_barrier_eV": 1.296, "work_function_of_slab_underside_eV": 5.211, "vacuum_level_change_on_adding_sheet_eV": -1.096, "rigid_work_of_separation_J_per_m2": 5.632, "spacing_between_outer_planes_A": 1.556}, "cells": [{"contact_thickness": "5 planes", "contact_strains": [-0.0001, -0.0191], "area_A2": 105.52, "weight": 0.5, "values": {"electron_barrier_eV": 0.222, "hole_barrier_eV": 1.295, "work_function_of_slab_underside_eV": 5.214, "vacuum_level_change_on_adding_sheet_eV": -1.099, "rigid_work_of_separation_J_per_m2": 5.637, "spacing_between_outer_planes_A": 1.556}, "largest_force_eV_per_A": 0.025, "structure_from_learned_potential": {"cell_A": [[-6.573, 4.587, 0.0], [-9.86, -9.173, 0.0], [0.0, 0.0, 25.747]], "symbols": ["P", "P", "P", "P", "P", "P", "P", "P", "P", "P", "P", "P", "P", "P", "P", "P", "P", "P", "P", "P", "P", "P", "P", "P", "P", "P", "P", "P", "Rh", "Rh", "Rh", "Rh", "Rh", "Rh", "Rh", "Rh", "Rh", "Rh", "Rh", "Rh", "Rh", "Rh", "Rh", "Rh", "Rh", "Rh", "Rh", "Rh", "Rh", "Rh", "Rh", "Rh", "Rh", "Rh", "Rh", "Rh", "Rh", "Rh", "Rh", "Rh", "Rh", "Rh", "Rh", "Rh", "Rh", "Rh", "Rh", "Rh", "Rh", "Rh", "Rh", "Rh", "Rh", "Rh", "Rh", "Rh", "Rh", "Rh", "Rh", "Rh", "Rh", "Rh", "Rh", "Rh", "Rh", "Rh", "Rh", "Rh", "Rh", "Rh", "Rh", "Rh", "Rh", "Rh", "Rh", "Rh", "Rh", "Rh", "Rh", "Rh", "Rh", "Rh", "Rh"], "positions_A": [[-18.668, -0.696, 18.262], [-17.048, 0.831, 18.449], [-16.871, 2.053, 16.526], [-18.754, 3.282, 16.582], [-15.299, -0.456, 18.148], [-13.774, 1.172, 18.209], [-13.694, 1.443, 15.969], [-15.472, 3.686, 16.62], [-15.351, 4.179, 18.747], [-13.627, 5.561, 18.626], [-13.683, 6.495, 16.574], [-15.563, 7.729, 16.529], [-12.236, -0.362, 18.637], [-10.508, 1.016, 18.745], [-10.391, 1.508, 16.621], [-12.163, 3.757, 15.972], [-12.078, 4.034, 18.215], [-10.552, 5.662, 18.143], [-10.564, 5.817, 15.941], [-12.363, 8.168, 16.546], [-8.81, 4.368, 18.457], [-7.186, 5.882, 18.263], [-6.998, 6.163, 16.035], [-8.998, 8.204, 16.03], [-5.65, 4.294, 18.596], [-3.775, 5.471, 18.593], [-3.635, 6.19, 16.547], [-5.434, 8.556, 15.945], [-0.048, -0.097, 14.666], [-2.19, 1.553, 14.703], [-3.664, -0.623, 14.763], [-5.218, -2.769, 14.879], [-6.754, -4.978, 14.793], [-8.362, -7.135, 14.916], [-4.351, 3.156, 14.906], [-5.954, 0.998, 14.784], [-7.493, -1.205, 14.878], [-9.043, -3.354, 14.758], [-10.518, -5.528, 14.7], [-8.134, 2.41, 14.494], [-9.643, 0.304, 14.908], [-11.149, -1.805, 14.493], [-12.664, -3.882, 14.659], [-14.571, -4.281, 12.662], [-10.189, -7.338, 12.662], [-1.862, -0.306, 12.662], [-3.396, -2.446, 12.662], [-11.503, 0.0, 12.662], [-13.037, -2.14, 12.662], [-12.38, -5.81, 12.662], [-4.053, 1.223, 12.662], [-5.587, -0.917, 12.662], [-7.121, -3.058, 12.662], [-8.655, -5.198, 12.662], [-6.245, 2.752, 12.662], [-7.778, 0.612, 12.662], [-9.312, -1.529, 12.662], [-10.846, -3.669, 12.662], [-12.708, -3.975, 10.769], [-8.326, -7.033, 10.769], [-16.433, -4.586, 10.769], [-8.107, 2.446, 10.769], [-9.641, 0.306, 10.769], [-11.175, -1.835, 10.769], [-10.517, -5.504, 10.769], [-12.051, -7.644, 10.769], [-3.725, -0.612, 10.769], [-5.259, -2.752, 10.769], [-6.792, -4.892, 10.769], [-14.242, -6.115, 10.769], [-5.916, 0.917, 10.769], [-7.45, -1.223, 10.769], [-8.984, -3.364, 10.769], [-10.846, -3.669, 8.845], [-13.037, -2.14, 8.845], [-14.571, -4.281, 8.845], [-6.245, 2.752, 8.845], [-7.778, 0.612, 8.845], [-9.312, -1.529, 8.845], [-8.655, -5.198, 8.845], [-10.189, -7.338, 8.845], [-1.862, -0.306, 8.845], [-3.396, -2.446, 8.845], [-11.503, 0.0, 8.845], [-12.38, -5.81, 8.845], [-4.053, 1.223, 8.845], [-5.587, -0.917, 8.845], [-7.121, -3.058, 8.845], [-8.984, -3.364, 7.0], [-11.175, -1.835, 7.0], [-12.708, -3.975, 7.0], [-4.382, 3.058, 7.0], [-5.916, 0.917, 7.0], [-7.45, -1.223, 7.0], [-6.792, -4.892, 7.0], [-8.326, -7.033, 7.0], [0.0, 0.0, 7.0], [-8.107, 2.446, 7.0], [-9.641, 0.306, 7.0], [-10.517, -5.504, 7.0], [-2.191, 1.529, 7.0], [-3.725, -0.612, 7.0], [-5.259, -2.752, 7.0]]}, "structure_after_dft": {"cell_A": [[-6.573, 4.587, 0.0], [-9.86, -9.173, 0.0], [0.0, 0.0, 25.747]], "symbols": ["P", "P", "P", "P", "P", "P", "P", "P", "P", "P", "P", "P", "P", "P", "P", "P", "P", "P", "P", "P", "P", "P", "P", "P", "P", "P", "P", "P", "Rh", "Rh", "Rh", "Rh", "Rh", "Rh", "Rh", "Rh", "Rh", "Rh", "Rh", "Rh", "Rh", "Rh", "Rh", "Rh", "Rh", "Rh", "Rh", "Rh", "Rh", "Rh", "Rh", "Rh", "Rh", "Rh", "Rh", "Rh", "Rh", "Rh", "Rh", "Rh", "Rh", "Rh", "Rh", "Rh", "Rh", "Rh", "Rh", "Rh", "Rh", "Rh", "Rh", "Rh", "Rh", "Rh", "Rh", "Rh", "Rh", "Rh", "Rh", "Rh", "Rh", "Rh", "Rh", "Rh", "Rh", "Rh", "Rh", "Rh", "Rh", "Rh", "Rh", "Rh", "Rh", "Rh", "Rh", "Rh", "Rh", "Rh", "Rh", "Rh", "Rh", "Rh", "Rh"], "positions_A": [[-18.687, -0.72, 18.243], [-17.046, 0.797, 18.411], [-16.895, 2.023, 16.493], [-18.712, 3.279, 16.554], [-15.284, -0.493, 18.16], [-13.786, 1.169, 18.242], [-13.701, 1.436, 15.992], [-15.495, 3.64, 16.595], [-15.363, 4.166, 18.722], [-13.638, 5.546, 18.605], [-13.718, 6.503, 16.554], [-15.534, 7.759, 16.493], [-12.218, -0.351, 18.605], [-10.494, 1.029, 18.722], [-10.361, 1.555, 16.596], [-12.154, 3.761, 15.991], [-12.07, 4.027, 18.241], [-10.572, 5.688, 18.162], [-10.592, 5.83, 15.936], [-12.366, 8.138, 16.514], [-8.811, 4.398, 18.412], [-7.169, 5.914, 18.245], [-6.991, 6.182, 16.013], [-9.003, 8.187, 16.011], [-5.646, 4.3, 18.548], [-3.777, 5.481, 18.548], [-3.632, 6.231, 16.514], [-5.404, 8.541, 15.935], [-0.064, -0.086, 14.661], [-2.204, 1.566, 14.711], [-3.682, -0.601, 14.74], [-5.226, -2.757, 14.891], [-6.745, -4.957, 14.774], [-8.352, -7.135, 14.878], [-4.358, 3.16, 14.878], [-5.964, 0.982, 14.773], [-7.482, -1.219, 14.891], [-9.027, -3.373, 14.74], [-10.504, -5.539, 14.708], [-8.14, 2.423, 14.471], [-9.641, 0.305, 14.902], [-11.141, -1.811, 14.471], [-12.645, -3.889, 14.66], [-14.571, -4.281, 12.665], [-10.189, -7.338, 12.665], [-1.862, -0.306, 12.665], [-3.396, -2.446, 12.665], [-11.503, 0.0, 12.665], [-13.037, -2.14, 12.665], [-12.38, -5.81, 12.665], [-4.053, 1.223, 12.665], [-5.587, -0.917, 12.665], [-7.121, -3.058, 12.665], [-8.655, -5.198, 12.665], [-6.245, 2.752, 12.665], [-7.778, 0.612, 12.665], [-9.312, -1.529, 12.665], [-10.846, -3.669, 12.665], [-12.708, -3.975, 10.774], [-8.326, -7.033, 10.774], [-16.433, -4.586, 10.774], [-8.107, 2.446, 10.774], [-9.641, 0.306, 10.774], [-11.175, -1.835, 10.774], [-10.517, -5.504, 10.774], [-12.051, -7.644, 10.774], [-3.725, -0.612, 10.774], [-5.259, -2.752, 10.774], [-6.792, -4.892, 10.774], [-14.242, -6.115, 10.774], [-5.916, 0.917, 10.774], [-7.45, -1.223, 10.774], [-8.984, -3.364, 10.774], [-10.846, -3.669, 8.862], [-13.037, -2.14, 8.862], [-14.571, -4.281, 8.862], [-6.245, 2.752, 8.862], [-7.778, 0.612, 8.862], [-9.312, -1.529, 8.862], [-8.655, -5.198, 8.862], [-10.189, -7.338, 8.862], [-1.862, -0.306, 8.862], [-3.396, -2.446, 8.862], [-11.503, 0.0, 8.862], [-12.38, -5.81, 8.862], [-4.053, 1.223, 8.862], [-5.587, -0.917, 8.862], [-7.121, -3.058, 8.862], [-8.984, -3.364, 7.016], [-11.175, -1.835, 7.016], [-12.708, -3.975, 7.016], [-4.382, 3.058, 7.016], [-5.916, 0.917, 7.016], [-7.45, -1.223, 7.016], [-6.792, -4.892, 7.016], [-8.326, -7.033, 7.016], [0.0, 0.0, 7.016], [-8.107, 2.446, 7.016], [-9.641, 0.306, 7.016], [-10.517, -5.504, 7.016], [-2.191, 1.529, 7.016], [-3.725, -0.612, 7.016], [-5.259, -2.752, 7.016]]}}, {"contact_thickness": "6 planes", "contact_strains": [-0.0001, -0.0191], "area_A2": 105.52, "weight": 0.5, "values": {"electron_barrier_eV": 0.221, "hole_barrier_eV": 1.297, "work_function_of_slab_underside_eV": 5.208, "vacuum_level_change_on_adding_sheet_eV": -1.094, "rigid_work_of_separation_J_per_m2": 5.627, "spacing_between_outer_planes_A": 1.556}, "largest_force_eV_per_A": 0.033, "structure_from_learned_potential": {"cell_A": [[-6.573, 4.587, 0.0], [-9.86, -9.173, 0.0], [0.0, 0.0, 27.668]], "symbols": ["P", "P", "P", "P", "P", "P", "P", "P", "P", "P", "P", "P", "P", "P", "P", "P", "P", "P", "P", "P", "P", "P", "P", "P", "P", "P", "P", "P", "Rh", "Rh", "Rh", "Rh", "Rh", "Rh", "Rh", "Rh", "Rh", "Rh", "Rh", "Rh", "Rh", "Rh", "Rh", "Rh", "Rh", "Rh", "Rh", "Rh", "Rh", "Rh", "Rh", "Rh", "Rh", "Rh", "Rh", "Rh", "Rh", "Rh", "Rh", "Rh", "Rh", "Rh", "Rh", "Rh", "Rh", "Rh", "Rh", "Rh", "Rh", "Rh", "Rh", "Rh", "Rh", "Rh", "Rh", "Rh", "Rh", "Rh", "Rh", "Rh", "Rh", "Rh", "Rh", "Rh", "Rh", "Rh", "Rh", "Rh", "Rh", "Rh", "Rh", "Rh", "Rh", "Rh", "Rh", "Rh", "Rh", "Rh", "Rh", "Rh", "Rh", "Rh", "Rh", "Rh", "Rh", "Rh", "Rh", "Rh", "Rh", "Rh", "Rh", "Rh", "Rh", "Rh", "Rh", "Rh", "Rh", "Rh"], "positions_A": [[-18.668, -0.694, 20.181], [-17.047, 0.831, 20.369], [-16.871, 2.052, 18.447], [-18.752, 3.282, 18.502], [-15.299, -0.458, 20.068], [-13.774, 1.17, 20.129], [-13.693, 1.442, 17.889], [-15.471, 3.684, 18.541], [-15.351, 4.178, 20.668], [-13.626, 5.56, 20.548], [-13.683, 6.496, 18.496], [-15.563, 7.729, 18.451], [-12.235, -0.363, 20.557], [-10.508, 1.015, 20.665], [-10.39, 1.507, 18.54], [-12.163, 3.756, 17.893], [-12.077, 4.032, 20.137], [-10.552, 5.662, 20.065], [-10.565, 5.817, 17.864], [-12.362, 8.169, 18.468], [-8.809, 4.369, 20.378], [-7.185, 5.883, 20.184], [-6.999, 6.163, 17.956], [-8.998, 8.204, 17.951], [-5.648, 4.296, 20.518], [-3.773, 5.473, 20.514], [-3.634, 6.191, 18.468], [-5.434, 8.555, 17.865], [-0.048, -0.097, 16.586], [-2.19, 1.553, 16.624], [-3.664, -0.623, 16.683], [-5.217, -2.77, 16.798], [-6.754, -4.979, 16.713], [-8.362, -7.134, 16.836], [-4.351, 3.155, 16.827], [-5.954, 0.998, 16.706], [-7.492, -1.206, 16.798], [-9.043, -3.354, 16.678], [-10.518, -5.528, 16.62], [-8.134, 2.41, 16.415], [-9.642, 0.304, 16.827], [-11.149, -1.805, 16.413], [-12.665, -3.882, 16.578], [-14.571, -4.281, 14.583], [-10.189, -7.338, 14.583], [-1.862, -0.306, 14.583], [-3.396, -2.446, 14.583], [-11.503, 0.0, 14.583], [-13.037, -2.14, 14.583], [-12.38, -5.81, 14.583], [-4.053, 1.223, 14.583], [-5.587, -0.917, 14.583], [-7.121, -3.058, 14.583], [-8.655, -5.198, 14.583], [-6.245, 2.752, 14.583], [-7.778, 0.612, 14.583], [-9.312, -1.529, 14.583], [-10.846, -3.669, 14.583], [-12.708, -3.975, 12.694], [-8.326, -7.033, 12.694], [-16.433, -4.586, 12.694], [-8.107, 2.446, 12.694], [-9.641, 0.306, 12.694], [-11.175, -1.835, 12.694], [-10.517, -5.504, 12.694], [-12.051, -7.644, 12.694], [-3.725, -0.612, 12.694], [-5.259, -2.752, 12.694], [-6.792, -4.892, 12.694], [-14.242, -6.115, 12.694], [-5.916, 0.917, 12.694], [-7.45, -1.223, 12.694], [-8.984, -3.364, 12.694], [-10.846, -3.669, 10.766], [-13.037, -2.14, 10.766], [-14.571, -4.281, 10.766], [-6.245, 2.752, 10.766], [-7.778, 0.612, 10.766], [-9.312, -1.529, 10.766], [-8.655, -5.198, 10.766], [-10.189, -7.338, 10.766], [-1.862, -0.306, 10.766], [-3.396, -2.446, 10.766], [-11.503, 0.0, 10.766], [-12.38, -5.81, 10.766], [-4.053, 1.223, 10.766], [-5.587, -0.917, 10.766], [-7.121, -3.058, 10.766], [-8.984, -3.364, 8.844], [-11.175, -1.835, 8.844], [-12.708, -3.975, 8.844], [-4.382, 3.058, 8.844], [-5.916, 0.917, 8.844], [-7.45, -1.223, 8.844], [-6.792, -4.892, 8.844], [-8.326, -7.033, 8.844], [0.0, 0.0, 8.844], [-8.107, 2.446, 8.844], [-9.641, 0.306, 8.844], [-10.517, -5.504, 8.844], [-2.191, 1.529, 8.844], [-3.725, -0.612, 8.844], [-5.259, -2.752, 8.844], [-7.121, -3.058, 7.0], [-9.312, -1.529, 7.0], [-10.846, -3.669, 7.0], [-12.38, -5.81, 7.0], [-4.053, 1.223, 7.0], [-5.587, -0.917, 7.0], [-11.503, 0.0, 7.0], [-13.037, -2.14, 7.0], [-14.571, -4.281, 7.0], [-6.245, 2.752, 7.0], [-7.778, 0.612, 7.0], [-8.655, -5.198, 7.0], [-10.189, -7.338, 7.0], [-1.862, -0.306, 7.0], [-3.396, -2.446, 7.0]]}, "structure_after_dft": {"cell_A": [[-6.573, 4.587, 0.0], [-9.86, -9.173, 0.0], [0.0, 0.0, 27.668]], "symbols": ["P", "P", "P", "P", "P", "P", "P", "P", "P", "P", "P", "P", "P", "P", "P", "P", "P", "P", "P", "P", "P", "P", "P", "P", "P", "P", "P", "P", "Rh", "Rh", "Rh", "Rh", "Rh", "Rh", "Rh", "Rh", "Rh", "Rh", "Rh", "Rh", "Rh", "Rh", "Rh", "Rh", "Rh", "Rh", "Rh", "Rh", "Rh", "Rh", "Rh", "Rh", "Rh", "Rh", "Rh", "Rh", "Rh", "Rh", "Rh", "Rh", "Rh", "Rh", "Rh", "Rh", "Rh", "Rh", "Rh", "Rh", "Rh", "Rh", "Rh", "Rh", "Rh", "Rh", "Rh", "Rh", "Rh", "Rh", "Rh", "Rh", "Rh", "Rh", "Rh", "Rh", "Rh", "Rh", "Rh", "Rh", "Rh", "Rh", "Rh", "Rh", "Rh", "Rh", "Rh", "Rh", "Rh", "Rh", "Rh", "Rh", "Rh", "Rh", "Rh", "Rh", "Rh", "Rh", "Rh", "Rh", "Rh", "Rh", "Rh", "Rh", "Rh", "Rh", "Rh", "Rh", "Rh", "Rh"], "positions_A": [[-18.687, -0.722, 20.156], [-17.045, 0.795, 20.325], [-16.895, 2.024, 18.412], [-18.711, 3.28, 18.47], [-15.285, -0.496, 20.07], [-13.788, 1.168, 20.156], [-13.704, 1.438, 17.906], [-15.495, 3.639, 18.513], [-15.362, 4.166, 20.637], [-13.637, 5.544, 20.52], [-13.72, 6.502, 18.47], [-15.535, 7.758, 18.412], [-12.219, -0.35, 20.52], [-10.494, 1.028, 20.638], [-10.361, 1.556, 18.513], [-12.152, 3.76, 17.905], [-12.068, 4.027, 20.155], [-10.571, 5.691, 20.072], [-10.593, 5.828, 17.846], [-12.366, 8.133, 18.43], [-8.812, 4.399, 20.326], [-7.17, 5.914, 20.159], [-6.99, 6.183, 17.928], [-9.004, 8.187, 17.926], [-5.645, 4.299, 20.46], [-3.778, 5.48, 20.46], [-3.632, 6.235, 18.429], [-5.402, 8.543, 17.845], [-0.061, -0.086, 16.575], [-2.2, 1.562, 16.628], [-3.678, -0.606, 16.651], [-5.224, -2.76, 16.81], [-6.744, -4.956, 16.684], [-8.351, -7.136, 16.79], [-4.359, 3.16, 16.79], [-5.965, 0.98, 16.683], [-7.484, -1.215, 16.81], [-9.03, -3.368, 16.651], [-10.507, -5.535, 16.624], [-8.137, 2.423, 16.394], [-9.641, 0.305, 16.818], [-11.145, -1.812, 16.394], [-12.648, -3.889, 16.574], [-14.571, -4.281, 14.573], [-10.189, -7.338, 14.573], [-1.862, -0.306, 14.573], [-3.396, -2.446, 14.573], [-11.503, 0.0, 14.573], [-13.037, -2.14, 14.573], [-12.38, -5.81, 14.573], [-4.053, 1.223, 14.573], [-5.587, -0.917, 14.573], [-7.121, -3.058, 14.573], [-8.655, -5.198, 14.573], [-6.245, 2.752, 14.573], [-7.778, 0.612, 14.573], [-9.312, -1.529, 14.573], [-10.846, -3.669, 14.573], [-12.708, -3.975, 12.701], [-8.326, -7.033, 12.701], [-16.433, -4.586, 12.701], [-8.107, 2.446, 12.701], [-9.641, 0.306, 12.701], [-11.175, -1.835, 12.701], [-10.517, -5.504, 12.701], [-12.051, -7.644, 12.701], [-3.725, -0.612, 12.701], [-5.259, -2.752, 12.701], [-6.792, -4.892, 12.701], [-14.242, -6.115, 12.701], [-5.916, 0.917, 12.701], [-7.45, -1.223, 12.701], [-8.984, -3.364, 12.701], [-10.846, -3.669, 10.782], [-13.037, -2.14, 10.782], [-14.571, -4.281, 10.782], [-6.245, 2.752, 10.782], [-7.778, 0.612, 10.782], [-9.312, -1.529, 10.782], [-8.655, -5.198, 10.782], [-10.189, -7.338, 10.782], [-1.862, -0.306, 10.782], [-3.396, -2.446, 10.782], [-11.503, 0.0, 10.782], [-12.38, -5.81, 10.782], [-4.053, 1.223, 10.782], [-5.587, -0.917, 10.782], [-7.121, -3.058, 10.782], [-8.984, -3.364, 8.862], [-11.175, -1.835, 8.862], [-12.708, -3.975, 8.862], [-4.382, 3.058, 8.862], [-5.916, 0.917, 8.862], [-7.45, -1.223, 8.862], [-6.792, -4.892, 8.862], [-8.326, -7.033, 8.862], [0.0, 0.0, 8.862], [-8.107, 2.446, 8.862], [-9.641, 0.306, 8.862], [-10.517, -5.504, 8.862], [-2.191, 1.529, 8.862], [-3.725, -0.612, 8.862], [-5.259, -2.752, 8.862], [-7.121, -3.058, 7.024], [-9.312, -1.529, 7.024], [-10.846, -3.669, 7.024], [-12.38, -5.81, 7.024], [-4.053, 1.223, 7.024], [-5.587, -0.917, 7.024], [-11.503, 0.0, 7.024], [-13.037, -2.14, 7.024], [-14.571, -4.281, 7.024], [-6.245, 2.752, 7.024], [-7.778, 0.612, 7.024], [-8.655, -5.198, 7.024], [-10.189, -7.338, 7.024], [-1.862, -0.306, 7.024], [-3.396, -2.446, 7.024]]}}], "notes_on_the_results": {"notes": ["in the first cell, the atoms of the sheet's lowest plane lie from 1.19 to 1.85 Å over the contact's top plane, and the barriers are means over places that differ by up to 0.09 eV", "in the second cell, the atoms of the sheet's lowest plane lie from 1.19 to 1.86 Å over the contact's top plane, and the barriers are means over places that differ by up to 0.09 eV", "in the slab's own method the sheet's conduction edge lies at −0.04 eV from the Fermi level, so with 0.1 eV of smearing electrons enter that band and hold the Fermi level there; the electron barrier uses HSE06's edge with its spin–orbit shift, which lies at +0.26 eV from that one", "a bond in the sheet has changed by over 10%, so the barriers only say where the free sheet's edges would lie"]}, "run_times": ["starting structure from the learned potential PET-MAD, 2 runs (103 to 118 atoms): 97 to 113 s each on 16 vCPUs (AMD EPYC).", "r²SCAN+rVV10 relaxation in our DFT code, 2 runs (103 to 118 atoms): 212 to 268 s each on 60 vCPUs (AMD EPYC).", "r²SCAN+rVV10 single point in our DFT code, 2 runs (103 to 118 atoms): 109 to 202 s each on 60 vCPUs (AMD EPYC).", "r²SCAN+rVV10 single points on the whole and its two parts in our DFT code, 2 runs (103 to 118 atoms): 167 to 303 s each on 60 vCPUs (AMD EPYC)."]}